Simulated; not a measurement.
{"property": "XPS core-level shifts at a defect", "host": "β-Si₃N₄", "formula": "Si3N4", "space_group": "P6_3/m", "defect": "Ge on a site of Si next to P on a site of Si", "symbol": "Ge_Si–P_Si(+1)", "charge": 1, "series": ["Core-level shifts of Ge in β-Si₃N₄", "Core-level shifts of P in β-Si₃N₄", "Core-level shifts of the host's atoms around a guest on a site of Si next to P on a site of Si in β-Si₃N₄"], "method": "Every value is calculated by DFT, and not measured, in the plane-wave PAW program VASP 6.6.1. The cell has 168 sites, on a lattice from r²SCAN in our DFT code, with one mean-value k-point, a cutoff of 410 eV, a finer grid for the density than usual and the PAW files Ge_d_GW, N, P_GW and Si_GW. The start is the lowest state of this charge in an earlier search of many sites, shapes and spins, in r²SCAN and HSE06. Its relaxation is in the meta-GGA r²SCAN, as a closed shell. That state's bonds, charges and core levels are used to choose at most three atoms, within 5.5 Å of the defect. On that structure, r²SCAN, the screened hybrid HSE06 and the GGA PBEsol give each one's binding energy as the difference of two total energies (ΔSCF), without and with a whole core hole. Its electron leaves the cell, the valence electrons relax, and the atoms and the other core electrons are held. The hole has no spin, and there is no spin–orbit coupling. Such an energy holds a constant of the PAW file, so only its shift is given, from a reference in the same supercell. Our own code aligns each cell with the perfect one by its far atoms' core levels, and takes out the potential of a charged defect's images, as Kumagai and Oba's point charges (Phys. Rev. B 89, 195205) in the crystal's calculated static permittivity. Bader charges are from critic2, with the smooth valence density summed in the whole density's basins, so they can differ from all-electron ones. The warm-ups start from neutral atoms' density, which in a charged cell draws a harmless warning from VASP's mixer (BRMIX).", "definitions": "A positive shift is to a higher binding energy. It's that between two peaks of one sample, with one Fermi level, in the limit of few defects. A defect that moves the Fermi level also moves all the peaks together, which isn't counted. A charged defect's own potential is counted, with no screening by free carriers or by a nearby defect of the other sign. The initial-state part is from the Kohn–Sham core level in the ground state, and the screening part is the rest, which is negative where the electrons screen the hole better than at the reference. The final state is the one that an SCF with a closed shell reached, and there are no satellites, widths or intensities. Few atoms lie beside a dilute defect, so a shift doesn't show that its peak could be seen. A small v is a vacancy.", "lab_check": "This method missed its lab check, whose mark was a mean miss of 25%. On 36 shifts of a host's atom with one or two known bonds changed, r²SCAN's mean miss was 0.63 eV, or 56% of the measured shifts' mean size (59% in HSE06 and 52% in PBEsol). Of the 34 that were measured at 0.3 eV or more, it gave 33 the right sign and 1 almost no shift, but it gave the smaller shift of Si–H in silicon the wrong sign. All are lines of O, C, Si, Ge or As, so no metal's line was checked, and none was measured at a lone defect in a bulk crystal. They are of the same bond at a surface, at an interface or in a film, where its strain, screening and charge differ. Our shift was too large in 13 of the 14 where our defect was charged (mostly O–H), and too small in 15 of the 22 where it was neutral. On 6 shifts between two forms of a guest, mostly in heavily doped or implanted samples, r²SCAN's mean miss was 2.55 eV (89%), with every sign right. Most of that miss is from two shifts in SiO₂ between forms of opposite charge, which it made about 2.5 times too large.", "known_error": "In our tests in r²SCAN, a cell about twice as large moved 35 shifts at 16 charged defects by a mean 0.02 eV (1.5% of their mean size) and at most 0.08, and 12 shifts at 6 neutral ones by a mean 0.04 eV (6%) and at most 0.15, at a deep defect in silicon. A cutoff of 600 eV with harder PAW files for the light elements moved 20 shifts by a mean 0.01 eV (0.7%). Like atoms' core levels in the perfect cells differ by up to 0.04 eV, and mostly by under 0.01, so a shift of under 0.1 eV means little. Searching 61 defects again, with three times the random moves, found a lower state at 7 of their 183 stable charges (4%).", "notes": ["In our tests on a few gas molecules, the frozen core of this PAW file for P made P 2p shifts about 8% larger than all-electron ΔSCF's in PySCF."], "lines": [{"line": "Ge 2p", "atom": "Ge1", "which": "the defect's own Ge", "neighbours_in_r²SCAN": "4 N at 1.81 to 1.88 Å", "Bader_charge_in_r²SCAN_e": 2.19, "against": "the line of Ge_Si(0) in the same crystal", "shift_eV": {"r²SCAN": 0.68, "HSE06": 0.69, "PBEsol": 0.66}, "agreement_between_methods": "The three methods agree on the sign. They span 0.03 eV, or 4% of their mean size.", "parts_in_r²SCAN_eV": {"initial_state": 0.68, "screening": 0.0}, "alignment_and_images_included_in_r²SCAN_eV": 0.41, "reference_sites_in_r²SCAN": [{"neighbours": "4 N at 1.82 Å", "Bader_charge_e": 2.19}]}, {"line": "P 2p", "atom": "P2", "which": "the defect's own P", "neighbours_in_r²SCAN": "4 N at 1.64 to 1.66 Å", "Bader_charge_in_r²SCAN_e": 3.51, "against": "the line of P_Si(+1) in the same crystal", "shift_eV": {"r²SCAN": -0.05, "HSE06": -0.05, "PBEsol": -0.05}, "agreement_between_methods": "The three methods agree that it's within 0.1 eV of zero. They span 0.00 eV.", "parts_in_r²SCAN_eV": {"initial_state": -0.06, "screening": 0.01}, "alignment_and_images_included_in_r²SCAN_eV": -0.02, "reference_sites_in_r²SCAN": [{"neighbours": "4 N at 1.65 to 1.66 Å", "Bader_charge_e": 3.5}]}, {"line": "N 1s", "atom": "N3", "which": "the N whose bonds the defect changes most, or one of several such, which is on or near a site of its own, 1.6 Å from the nearest part of the defect", "neighbours_in_r²SCAN": "1 P at 1.64 Å, 1 Si at 1.77 Å and 1 Ge at 1.88 Å", "Bader_charge_in_r²SCAN_e": -2.08, "against": "the line of N on the same kind of site in the perfect crystal", "shift_eV": {"r²SCAN": 1.31, "HSE06": 1.34, "PBEsol": 1.27}, "shift_from_the_mean_line_of_all_its_sites_eV": {"r²SCAN": 1.41, "HSE06": 1.44, "PBEsol": 1.37}, "agreement_between_methods": "The three methods agree on the sign. They span 0.07 eV, or 5% of their mean size.", "parts_in_r²SCAN_eV": {"initial_state": 1.5, "screening": -0.19}, "alignment_and_images_included_in_r²SCAN_eV": 0.4, "reference_sites_in_r²SCAN": [{"is_this_atom's": true, "share": 0.75, "neighbours": "3 Si at 1.73 to 1.74 Å", "Bader_charge_e": -2.33, "shift_from_the_mean_eV": 0.1}, {"share": 0.25, "neighbours": "3 Si at 1.73 Å", "Bader_charge_e": -2.33, "shift_from_the_mean_eV": -0.3}]}], "structure_in_r²SCAN": {"shape": "One Ge lies on a 4-fold site of Si, with 4 N at 1.81 to 1.88 Å. One P lies on a 4-fold site of Si, with 4 N at 1.64 to 1.66 Å. Those two atoms are 3.11 Å apart.", "largest_force_eV_per_Å": 0.02, "triplet_above_the_closed_shell_at_this_structure_and_k_point_eV": 4.93, "nearest_and_most_shifted_atoms": {"columns": "atom, x, y and z (Å from the defect's middle), Bader charge (e), and initial-state shift (eV; Ge 2p, N 1s, P 2p and Si 2p) from its own site in the perfect crystal, or for one of the defect's own atoms from its reference", "rows": ["Ge1 1.135 0.780 0.724 +2.19 +0.68", "P2 -1.135 -0.780 -0.724 +3.51 -0.06", "N3 -0.383 -0.323 0.666 -2.08 +1.50", "N4 -1.320 -2.423 -0.729 -2.25 +1.47", "N5 -2.649 -0.100 -0.724 -2.27 +1.43", "N6 -0.337 -0.289 -2.098 -2.25 +1.49", "N7 2.554 -0.344 0.736 -2.09 +0.63", "N8 1.061 1.763 -0.796 -2.10 +0.66", "N9 1.044 1.743 2.259 -2.09 +0.64", "Si10 -1.122 -0.788 -3.627 +3.11 +0.70", "Si11 1.108 0.765 -2.182 +3.11 +0.65", "Si12 -1.133 -0.798 2.199 +3.11 +0.68", "Si13 1.101 0.753 3.668 +3.12 +0.33", "Si14 -2.936 -3.156 -0.719 +3.11 +0.65", "Si15 0.084 -3.520 -0.718 +3.11 +0.69", "Si16 4.115 0.384 0.738 +3.11 +0.33", "Si17 -3.524 0.381 0.754 +3.11 +0.70"]}, "references": {"Ge_Si(0)": "One Ge lies on a 4-fold site of Si, with 4 N at 1.82 Å.", "P_Si(+1)": "One P lies on a 4-fold site of Si, with 4 N at 1.65 to 1.66 Å."}, "primitive_cell_Å": ["0.0000 0.0000 -2.9061", "3.8027 -6.5865 0.0000", "-7.6055 0.0000 0.0000"], "supercell_matrix": [[0, 2, 1], [0, 1, -1], [-4, -1, 0]], "nearest_image_Å": 13.2}, "run_times": ["r²SCAN relaxation in VASP, with core levels and a triplet's single point, 3 runs (168 atoms): 587 to 648 s each on 16 vCPUs (AMD EPYC, Intel Xeon).", "r²SCAN relaxation of the perfect cell in VASP, with core levels (168 atoms): 312 s on 16 vCPUs (AMD EPYC).", "r²SCAN single point in VASP, and its Bader charges in critic2, 4 runs (168 atoms): 335 to 428 s each on 16 vCPUs (AMD EPYC).", "r²SCAN single points without a core hole and with each, in VASP, from a semilocal warm-up, 4 runs (168 atoms): 261 to 1,089 s each on 16 vCPUs (AMD EPYC, Intel Xeon).", "HSE06 single point without a core hole, in VASP, from a semilocal warm-up, 4 runs (168 atoms): 697 to 982 s each on 16 vCPUs (AMD EPYC, Intel Xeon).", "HSE06 single point with a core hole, in VASP, from a semilocal warm-up, 7 runs (168 atoms): 805 to 1,231 s each on 16 vCPUs (AMD EPYC, Intel Xeon).", "PBEsol single points without a core hole and with each, in VASP, from a semilocal warm-up, 4 runs (168 atoms): 185 to 500 s each on 16 vCPUs (AMD EPYC, Intel Xeon).", "PBEsol single point without a core hole, in VASP, from a semilocal warm-up (168 atoms): 283 s on 16 vCPUs (AMD EPYC)."]}